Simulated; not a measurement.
{"formula": "Zr3NiPtAuAl3", "space_group": "P-6", "property": "relaxed structure and formation energy", "method": {"name": "r²SCAN", "program": "our DFT code", "known_error": "On alloys and other crystals with few anions or none in our tests, it missed measured formation enthalpies by 0.05 eV per atom and volumes by 1.5% on average. Its competing phases and elements may have used any of our builds. Put on one zero, their energies agreed within 0.13 meV per atom in nine of ten, but about one magnetic run in fifty ended in another state."}, "notes": ["A learned potential took the relaxation's first steps, and DFT finished it. No distortion of lower symmetry was looked for, except any that an order of spins or orbitals brings, so the crystal may be unstable against one.", "The values with spin–orbit coupling rest on a further run, with no atom moved. All the others leave it out. In our tests on six compounds, our DFT code and VASP differed by 0.01 eV per atom on average in the coupling's effect on the formation energy.", "The hull is built from a list of measured and predicted phases of these elements, in the same method. Most of those were relaxed by a learned potential and then loosely by DFT, which in a few left the potential's cell as it was.", "In our tests the cohesive energies of 22 transition metals missed by 0.4 eV per atom on average, and a compound carries its elements' errors in proportion.", "The states at the Fermi level are averaged over about 0.1 eV.", "The formation energy is relative to ω-Zr (lower in r²SCAN than its usual form), ferromagnetic fcc Ni, fcc Pt, fcc Au and fcc Al.", "Our list of phases has no other structure of this formula, so none was compared."], "structure": {"cell": {"a": 6.766, "c": 3.948}, "sites": [["Zr", "3j", 0.0081, 0.4065, 0], ["Ni", "1a", 0, 0, 0], ["Pt", "1d", "1/3", "2/3", 0.5], ["Au", "1f", "2/3", "1/3", 0.5], ["Al", "3k", 0.2361, 0.2383, 0.5]], "relaxed_in": "r²SCAN", "before_relaxation": {"source": "a calculated one from the Open Quantum Materials Database", "space_group": "P-6", "cell": {"a": 7.03, "c": 3.721}, "sites": [["Zr", "3j", 0.0097, 0.3976, 0], ["Ni", "1a", 0, 0, 0], ["Pt", "1d", "1/3", "2/3", 0.5], ["Au", "1f", "2/3", "1/3", 0.5], ["Al", "3k", 0.2406, 0.2394, 0.5]]}}, "values": {"formation_energy_eV_per_atom": -0.854, "energy_above_hull_meV_per_atom": 6, "cohesive_energy_eV_per_atom": 5.48, "band_gap_eV": 0.0, "states_at_fermi_level_per_eV_per_atom": 0.43, "unenhanced_sommerfeld_coefficient_mJ_per_K2_per_mol_of_atoms": 1.01, "density_g_per_cm3": 8.54, "volume_Å3_per_atom": 17.39, "magnetic_order": "none", "formation_energy_with_spin_orbit_eV_per_atom": -0.874, "band_gap_with_spin_orbit_eV": 0.0, "states_at_fermi_level_with_spin_orbit_per_eV_per_atom": 0.39, "dimensions_of_bonding": 3, "is_polar": false, "nearest_neighbours_Å": {"Ni–Al": 2.54, "Pt–Al": 2.63, "Au–Al": 2.65, "Zr–Ni": 2.72}, "neighbours": {"Zr": "1 Ni at 2.72 Å, 2 Pt at 2.82 Å, 2 Au at 2.89 Å, 6 Al (2 at 3.05, 2 at 3.12 and 2 at 3.14 Å) and 4 Zr (2 at 3.49 and 2 at 3.65 Å)", "Ni": "6 Al at 2.54 Å and 3 Zr at 2.72 Å", "Pt": "3 Al at 2.63 Å and 6 Zr at 2.82 Å", "Au": "3 Al at 2.65 Å and 6 Zr at 2.89 Å", "Al": "2 Ni at 2.54 Å, 1 Pt at 2.63 Å, 1 Au at 2.65 Å, 2 Al at 2.78 Å and 6 Zr (2 at 3.05, 2 at 3.12 and 2 at 3.14 Å)"}, "shortest_distances_of_other_pairs_Å": {"Pt–Au": 3.91, "Ni–Ni": 3.95, "Pt–Pt": 3.95, "Au–Au": 3.95}, "lowest_mixture_of_other_formulas": [{"formula": "Zr3PtAu2Al3", "space_group": "P-62m", "share_of_atoms": 0.5, "formation_energy_eV_per_atom": -0.891, "structure_is_from": "OQMD"}, {"formula": "ZrNiAl", "space_group": "P-62m", "share_of_atoms": 0.25, "formation_energy_eV_per_atom": -0.677, "structure_is_from": "the Materials Project"}, {"formula": "Zr3NiPt2Al3", "space_group": "P-62m", "share_of_atoms": 0.25, "formation_energy_eV_per_atom": -0.984, "structure_is_from": "OQMD"}], "energy_above_that_mixture_meV_per_atom": 6}, "notes_on_the_results": {"notes": ["No lower state came from starting with parallel or opposed spins."]}, "run_times": {"relaxation_and_ground_state": ["The learned potential PET-OMat, first guess at the structure, which DFT may not use (9 atoms): 7 s on 4 vCPUs (AMD EPYC).", "Our DFT code, r²SCAN single point, 9 runs (9 atoms): from 6 s (243 k-points, light settings) to 25 s (832 k-points) on 4 vCPUs (AMD EPYC), summing to 2.0 min.", "Our DFT code, r²SCAN single point, 5 runs (spin-polarised, light settings): from 14 s (18 atoms, 135 k-points) to 34 s (18 atoms, 162 k-points) on 16 vCPUs (AMD EPYC), summing to 2.1 min.", "Our DFT code, r²SCAN relaxation (9 atoms, 360 k-points, 6 steps): 15 s on 16 vCPUs (AMD EPYC).", "Our DFT code, r²SCAN single point with band energies (9 atoms, 360 k-points, bands at 186 k-points): 9 s on 16 vCPUs (AMD EPYC).", "Our DFT code, r²SCAN single point with density of states (9 atoms, 200 k-points, 1,600-point k-mesh for the density of states): 9 s on 16 vCPUs (AMD EPYC).", "Our DFT code, r²SCAN+SOC single point with density of states (9 atoms, 200 k-points, 1,600-point k-mesh for the density of states): 34 s on 16 vCPUs (AMD EPYC).", "Together these used 60 vCPU-minutes."]}}